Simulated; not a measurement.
{"formula": "RaTeO3", "space_group": "P2_1/m", "property": "spin–orbit splittings at the band edges", "method": {"name": "r²SCAN with spin–orbit coupling", "program": "dft", "known_error": "In our tests on 11 semiconductors with no atom heavier than tellurium, r²SCAN's split-off energies were typically 5% under the measured ones (in Carrier and Wei, arXiv:cond-mat/0403409), while its gaps are usually too narrow, and its spin splittings have had only one test against measurement (Sakano et al., arXiv:1205.3005)."}, "notes": ["The bands, and so the gap, were made self-consistent with spin–orbit coupling, with no atom moved.", "The crystal has an inversion, which with time reversal keeps every level twofold, so no band's spins are split.", "Coordinates of k are in the reciprocal axes of the conventional cell.", "The remaining notes are on the crystal's structure and ground state.", "Nearly all the compounds of Ra from which the hull is built are copies of like elements' compounds, so a missing competing phase is likelier than usual.", "The gap in r²SCAN is typically 20 to 30% too narrow, by our tests."], "values": {"r²SCAN_gap_without_the_coupling_eV": 3.31, "r²SCAN_gap_with_the_coupling_eV": 3.3, "valence_top_at": "near k = (0.5, 0.35, −0.5)", "conduction_bottom_at": "zone-boundary point k = (0.5, 0, 0)", "valence_spin_splitting_meV": 0, "valence_spin_splitting_coefficient_α_eV_Å": 0, "conduction_spin_splitting_meV": 0, "conduction_spin_splitting_coefficient_α_eV_Å": 0}, "structure": {"cell": {"a": 4.775, "b": 6.031, "c": 7.269, "beta": 106.75}, "sites": [["Ra", "2e", 0.1591, 0.25, 0.3066], ["Te", "2e", 0.4318, 0.25, 0.8487], ["O", "2e", 0.8359, 0.25, 0.8854], ["O", "4f", 0.3243, 0.0154, 0.6749]], "relaxed_in": "r²SCAN", "starting_structure": "a guess, made by putting other elements into another crystal's structure, with its cell estimated from like compounds, by learned potentials and a fit to DFT's volumes"}, "ground_state": {"method": "r²SCAN", "program": "dft", "energy_above_hull_meV_per_atom": 0, "magnetic_order": "none"}, "notes_on_the_results": {"notes": ["Without the coupling, neither edge is a threefold level that lies clear of the other bands, so no split-off energy is given."]}, "run_times": {"this_property": ["r²SCAN+SOC single point with band energies (10 atoms, 48 k-points, with a search for the band edges over many further k-points): 1.9 min on 16 vCPUs (AMD EPYC)."]}}